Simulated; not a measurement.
{"formula": "LaPt2GeSi", "space_group": "P4/nmm", "property": "Bader charges", "method": {"name": "r²SCAN, with Bader's analysis of the density", "program": "our DFT code", "known_error": "In our tests on over 100 crystals, our DFT code's and VASP's mean charges of an element differed by 0.01 e in the median, and by about 0.3 e at most, in perchlorates, where our DFT code's match a calculation with all the electrons."}, "notes": ["Sites are numbered by element in the order of the structure's list, and are given only where an element's atoms differ by 0.05 e or more.", "A Bader charge is not an oxidation state: in a salt it's usually smaller, and in an alloy it also counts how the atoms share the space.", "Our own script averages the atoms' charges, and gives any maximum of the density on a bond between two like atoms of a non-metal or metalloid to those atoms.", "Electrons between the atoms, as in an electride, count as an atom's unless the density has a maximum there.", "The values leave out spin–orbit coupling."], "values": {"mean_charges_e": {"La": 1.65, "Pt": -1.33, "Ge": 0.23, "Si": 0.79}, "charges_of_unlike_sites_e": {"Pt1": -1.24, "Pt2": -1.42}, "mean_basin_volumes_Å3": {"La": 20.3, "Pt": 23.0, "Ge": 15.5, "Si": 12.6}}, "structure": {"origin_choice": 2, "cell": {"a": 4.361, "c": 9.918}, "sites": [["La", "2c", 0.25, 0.25, 0.2536], ["Pt", "2a", 0.75, 0.25, 0], ["Pt", "2c", 0.25, 0.25, 0.6331], ["Ge", "2b", 0.75, 0.25, 0.5], ["Si", "2c", 0.25, 0.25, 0.8765]], "relaxed_in": "r²SCAN", "starting_structure": "a calculated one from the Open Quantum Materials Database"}, "ground_state": {"method": "r²SCAN", "program": "our DFT code", "energy_above_hull_meV_per_atom": 0, "magnetic_order": "none"}, "run_times": {"this_property": ["Our DFT code, r²SCAN single point with Bader charges (10 atoms, 486 k-points): 35 s on 4 vCPUs (AMD EPYC)."]}}